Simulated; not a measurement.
{"formula": "SrY2S4", "space_group": "Pnma", "property": "refractive index and optical absorption", "method": {"name": "r²SCAN by independent particles, moved to HSE06's gap, without excitons, local fields, phonons or spin–orbit coupling", "program": "dft", "known_error": "In our tests on 54 crystals with direct gaps over 1.2 eV, it missed the refractive index measured below the gap by 3% on average, while Abbe numbers were about a quarter too high, and absorption near the edge was often only half the measured."}, "notes": ["The onsets share the error of HSE06's gap. In our tests on 150 semiconductors to which it gave 1 to 4 eV, HSE06 missed the measured gap by 0.3 eV on average, and was up to about 1 eV too narrow in ionic ones.", "The remaining notes are on the crystal's structure and ground state.", "The gap in r²SCAN is typically 20 to 30% too narrow, by our tests."], "values": {"refractive_index_at_long_wavelengths": 2.32, "electronic_permittivity": 5.38, "refractive_index_at_589_nm": 2.44, "refractive_index_at_589_nm_by_polarisation": {"along a": 2.4, "along b": 2.46, "along c": 2.45}, "birefringence_at_long_wavelengths": 0.047, "birefringence_at_589_nm": 0.057, "abbe_number": 15, "onset_of_direct_absorption_at_1_per_μm_eV": 3.48, "onset_above_band_gap_eV": 0.72, "onset_of_direct_absorption_at_10_per_μm_eV": 4.05, "direct_absorption_at_589_nm_per_μm": 0, "efficiency_of_an_ideal_solar_cell_0.5_μm_thick_by_direct_absorption_percent": 1.7}, "structure": {"cell": {"a": 12.039, "b": 3.992, "c": 14.347}, "sites": [["Sr", "4c", 0.2419, 0.25, 0.162], ["Y", "4c", 0.0666, 0.25, 0.3894], ["Y", "4c", 0.0817, 0.25, 0.8994], ["S", "4c", 0.0866, 0.25, 0.578], ["S", "4c", 0.2933, 0.25, 0.8257], ["S", "4c", 0.3707, 0.25, 0.5275], ["S", "4c", 0.4763, 0.25, 0.2842]], "relaxed_in": "r²SCAN", "starting_structure": "a calculated one from the Materials Project"}, "ground_state": {"method": "r²SCAN", "program": "dft", "energy_above_hull_meV_per_atom": 0, "magnetic_order": "none"}, "notes_on_the_results": {"notes": ["Every transition is moved up by 0.53 eV, which makes the least direct gap 2.76 eV, as in HSE06. That is also its band gap.", "The transition across r²SCAN's least direct gap, at Γ, is forbidden or nearly so: its Kane energy 2|p|²/m is under 0.01 eV. The first transition at that point whose mean Kane energy is 1 eV or more lies 0.91 eV higher.", "Direct absorption that is under 1 per μm, but can still matter in a thick piece, begins at the least direct gap of 2.76 eV.", "Some polarisation reaches 1 per μm at 3.29 eV, and at 3.60 eV all of them do, a spread of 0.31 eV. By axis, it is first reached at 3.49 eV along a, 3.60 eV along b and 3.29 eV along c.", "Up to 10 eV, the mean ε₂, smoothed, has peaks of 7.7 at 4.7 eV and 8.1 at 7.0 eV.", "Sunlight (AM1.5G) offers 3.4 mA/cm² above the band gap of 2.76 eV, of which a film 500 nm thick on a mirror, with no reflection at its front, absorbs 0.8. With only the radiative loss of a perfect absorber with that gap, a film's efficiency would be 1.7%."]}, "run_times": {"this_property": ["HSE06 single point (28 atoms, 12 k-points): 21 s on 32 vCPUs (AMD EPYC).", "r²SCAN single point with independent-particle optics (28 atoms, 24 k-points, 186 empty bands): 5.2 min on 16 vCPUs (AMD EPYC).", "r²SCAN single point with independent-particle optics (28 atoms, 24 k-points, 1 k-point for the optics, 108 empty bands): 45 s on 4 vCPUs (AMD EPYC).", "Together these used 98 vCPU-minutes."]}}